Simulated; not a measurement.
{"material": "amorphous SiO₂/largely crystalline HfO₂ with an oxide layer of 50% Gd and 50% Sc, at 3.6×10¹⁴ cations/cm²", "family": "thinner and thicker dipole layers between amorphous silica and largely crystalline hafnia", "design": {"dopant": "Gd", "codopant": "Sc", "share": 50, "cations": 4}, "added_cations_1e14_per_cm2": {"Gd": 1.81, "Sc": 1.81}, "method": "Learned potentials made this structure. NEP89 quenched the two films, and PET-MAD relaxed them, and then, with every mass set to 25 u, melted the middle of the stack at 5000 K, held it at 3200 K for 4.5 ps, cooled it to 1400 K in 9 ps and then to 100 K, and relaxed it. r²SCAN in VASP at 420 eV (PAW, Γ point, dipole correction) then relaxed it for up to 12 steps, towards 0.12 eV/Å. Atoms tagged 0 stayed where the potentials put them, and those tagged 2 moved as one body. A threshold shift is the vacuum step of a blank, which is the same stack with a layer of HfO₂, less this stack's. The learned potential is poor for open 4f shells, so it melted Y in place of Gd, and only the DFT relaxation tells the two apart. There Gd is trivalent, with its 4f electrons held in the core, so their levels are left out of the gap. Our DFT code has no PAW file of Eu, Gd or Yb with 4f in the core, so VASP calculated these cells. The undoped ones are our DFT code's. The blank's layer has as many cations as this one. What HSE06 adds to the blank is taken from a blank with eight. No cell was tested for whether bonds still join the silica to the hafnia.", "check_against_measurements": "At this dose the method failed its check. With La, Al and Y, mean shifts from the blank were 0.165 V off, where predicting no shift gives 0.166, though the three came out in the measured order. From the stack with no layer, which wasn't the check's zero, they were 0.05 V off. The measured values were interpolated or scaled from other doses, and the other elements and quantities are unchecked at this one. Measured with Gd alone, in other stacks: about −0.35 V from a cap of unknown dose, though +0.11 V without the gate's silicon overlayer (Caraveo-Frescas et al., Applied Physics Letters, 2012). Measured with Sc alone, in other stacks: −0.05 V for a whole film of its oxide, with fixed charge taken out (Adachi et al., ECS Transactions 11(4), 157, 2007).", "limits": "There is no silicon channel, gate metal or fixed charge, and the layer was put at the interface by hand. The potentials have no explicit long-range electrostatics. PET-MAD's energies favour large dipoles more than r²SCAN's do, so it probably exaggerates differences between layers. The slab's free faces can set its gap. The melt's height is fixed by an assumed volume for each oxide, which the added thickness mostly repeats.", "note": "This is one small glass. Its step scatters from glass to glass by 0.6 to 1.2 V, depending on the layer, so only the mean of many is a prediction. A state's shares are of its weight inside VASP's PAW spheres, and another division would give other shares.", "zero_of_the_shifts": "The blank only adds HfO₂ to HfO₂, which should shift nothing, yet its vacuum step lies 0.21 ± 0.05 V from that of the stack with no layer, for an unknown cause. So the zero of these shifts is unsure by about that much, and those from the blank were mostly more negative than the measured ones. This layer's mean shift is negative from the blank and positive from the stack with no layer, so the calculation doesn't show which way it moves a threshold.", "threshold_shift_of_all_cells_V": {"mean": -0.132, "standard_error": 0.083, "cells": 128, "mean_from_the_stack_with_no_layer": 0.081}, "r2SCAN": {"vacuum_step_hafnia_less_silica_eV": -0.886, "slab_gap_eV": 4.371, "highest_filled_state_shares": {"Si": 0.0, "O": 0.95, "Hf": 0.05, "Sc": 0.0, "Gd": 0.0}, "lowest_empty_state_shares": {"Si": 0.01, "O": 0.18, "Hf": 0.48, "Sc": 0.29, "Gd": 0.04}, "threshold_shift_V": -0.125, "largest_force_left_eV_per_angstrom": 0.169, "dopants": {"Gd": {"effective_coordination_number": 5.89, "oxygen_bond_angstrom": 2.335, "share_of_its_oxygens_on_Si": 0.36, "share_of_its_oxygens_on_Hf": 0.73}, "Sc": {"effective_coordination_number": 5.08, "oxygen_bond_angstrom": 2.081, "share_of_its_oxygens_on_Si": 0.27, "share_of_its_oxygens_on_Hf": 0.73}}, "Si_O_Si_bridges": 44, "oxygens_on_one_Si": 8, "O_O_bonds": 0}, "structure_from_the_learned_potentials": {"cell_angstrom": [10.5, 10.5, 28.0], "elements": "Si O Si Si Si O O O O Si O O Si O O O O O Si O O Si O O Si Si O Si O Si O O O O Si O O Si O Si O O O Si Si O Si Si Si O Si O O O Si O O O O O O O O Si O O O O O Si O O Hf O Hf O O O O O O Hf O O O Hf Hf O Hf O O Hf Hf Hf O O Hf O Hf O O Hf Hf Hf O Hf O O O Hf O O Hf Hf Hf O O O O O O Hf O O Hf O O O O O O O O O O Hf O O Hf Hf O O O O O Sc O Gd Sc O Gd O O O", "tags": "0000100111000100000111001101100111011011100001101100001110011011110010002212121222122121222221112111211221222211221221211221112222211111121111111111111111", "positions_angstrom": [[8.664, 9.329, 6.419], [10.185, 8.838, 6.358], [7.684, 6.596, 6.272], [7.259, 2.282, 8.698], [7.582, 8.547, 11.646], [2.057, 10.131, 6.34], [5.978, 1.662, 7.904], [2.306, 5.777, 11.519], [3.798, 7.691, 12.069], [2.767, 2.334, 9.331], [9.453, 3.037, 5.425], [3.985, 9.291, 7.815], [4.941, 5.082, 6.445], [10.164, 0.023, 10.019], [10.035, 4.465, 7.674], [1.264, 8.725, 8.404], [8.048, 9.364, 7.939], [1.68, 3.224, 8.472], [7.469, 8.053, 8.739], [2.477, 1.768, 10.851], [3.486, 7.352, 9.571], [2.514, 0.436, 11.815], [6.226, 5.941, 5.929], [8.746, 0.332, 5.809], [5.178, 4.399, 9.404], [3.627, 6.48, 10.926], [8.416, 2.32, 7.583], [8.873, 0.634, 10.87], [4.081, 3.234, 9.546], [5.539, 1.998, 6.359], [4.389, 0.881, 6.088], [10.162, 5.938, 12.119], [0.169, 8.069, 10.721], [8.048, 1.694, 9.978], [3.386, 0.126, 7.13], [7.737, 10.013, 11.063], [0.418, 4.736, 10.094], [2.026, 5.938, 6.293], [9.166, 1.07, 12.406], [4.732, 9.062, 11.915], [6.646, 3.702, 9.313], [6.88, 1.986, 5.436], [7.811, 8.13, 5.671], [4.512, 8.522, 9.117], [0.859, 4.606, 8.588], [2.316, 5.384, 14.727], [5.729, 6.453, 15.293], [1.22, 8.806, 6.782], [0.861, 4.975, 11.608], [4.858, 5.435, 10.668], [9.922, 4.499, 6.046], [8.8, 5.603, 5.65], [1.813, 5.718, 7.894], [5.887, 7.891, 8.598], [10.275, 7.533, 12.181], [0.969, 3.754, 12.6], [5.349, 4.883, 15.583], [4.932, 5.23, 8.049], [3.539, 5.602, 5.827], [2.08, 9.77, 10.741], [1.661, 0.519, 13.16], [0.9, 5.006, 5.529], [4.915, 9.444, 10.357], [0.788, 9.315, 9.88], [7.768, 7.674, 10.295], [8.779, 8.079, 12.654], [4.967, 3.49, 6.135], [1.839, 7.519, 6.04], [0.656, 7.844, 13.49], [8.409, 1.913, 6.012], [7.998, 6.759, 7.887], [3.024, 1.074, 8.373], [6.287, 5.36, 21.049], [7.399, 3.61, 20.758], [5.268, 3.706, 18.498], [10.12, 0.108, 20.561], [8.382, 9.588, 15.223], [7.73, 1.861, 22.572], [9.276, 5.07, 17.649], [4.921, 1.857, 22.524], [10.119, 3.603, 20.557], [3.623, 0.107, 22.147], [7.318, 6.41, 14.895], [2.151, 0.106, 20.755], [7.4, 0.112, 20.759], [4.626, 0.044, 18.271], [1.035, 1.857, 21.038], [6.135, 5.521, 19.011], [1.037, 8.857, 21.04], [2.479, 8.858, 22.57], [2.478, 1.86, 22.564], [8.875, 3.607, 22.145], [1.037, 5.356, 21.039], [4.83, 7.001, 18.47], [9.296, 2.145, 17.708], [0.164, 1.867, 14.886], [6.288, 8.861, 21.047], [4.595, 7.15, 14.44], [1.932, 8.918, 17.106], [8.296, 10.317, 18.051], [4.871, 0.11, 20.564], [7.236, 8.993, 17.004], [1.957, 0.768, 15.157], [8.874, 0.11, 22.147], [7.732, 5.358, 22.575], [9.008, 0.861, 14.396], [10.173, 1.858, 22.517], [4.921, 5.359, 22.523], [2.149, 7.107, 20.757], [6.285, 1.86, 21.048], [5.93, 0.089, 16.775], [4.061, 2.741, 17.318], [3.624, 7.106, 22.149], [3.621, 3.607, 22.148], [10.196, 0.367, 18.372], [10.118, 7.106, 20.557], [4.921, 8.857, 22.52], [3.04, 0.271, 17.049], [2.478, 5.357, 22.569], [6.902, 3.498, 17.459], [3.838, 5.358, 17.824], [8.877, 7.108, 22.148], [7.731, 8.864, 22.574], [0.966, 1.837, 18.969], [0.124, 3.646, 18.265], [7.824, 2.134, 15.238], [4.87, 7.108, 20.564], [10.173, 5.356, 22.514], [4.87, 3.608, 20.565], [2.15, 3.609, 20.752], [10.173, 8.853, 22.516], [9.78, 5.041, 14.867], [0.615, 8.892, 18.809], [2.723, 2.601, 14.909], [5.905, 1.692, 18.938], [3.385, 4.168, 16.143], [0.945, 5.406, 18.987], [7.399, 7.111, 20.764], [0.857, 3.874, 14.603], [10.158, 6.828, 18.313], [3.518, 8.585, 18.311], [6.04, 8.858, 18.819], [0.551, 10.412, 16.567], [5.798, 7.378, 16.697], [8.652, 7.614, 17.196], [7.355, 1.595, 17.32], [6.184, 8.581, 12.467], [7.897, 4.403, 15.835], [2.673, 7.321, 14.109], [2.464, 9.053, 15.154], [9.442, 7.355, 15.071], [0.724, 7.298, 16.639], [3.97, 10.373, 12.46], [1.334, 3.842, 16.707]]}, "structure_after_r2SCAN": {"cell_angstrom": [10.5, 10.5, 28.0], "elements": "Si O Si Si Si O O O O Si O O Si O O O O O Si O O Si O O Si Si O Si O Si O O O O Si O O Si O Si O O O Si Si O Si Si Si O Si O O O Si O O O O O O O O Si O O O O O Si O O Hf O Hf O O O O O O Hf O O O Hf Hf O Hf O O Hf Hf Hf O O Hf O Hf O O Hf Hf Hf O Hf O O O Hf O O Hf Hf Hf O O O O O O Hf O O Hf O O O O O O O O O O Hf O O Hf Hf O O O O O Sc O Gd Sc O Gd O O O", "tags": "0000100111000100000111001101100111011011100001101100001110011011110010002212121222122121222221112111211221222211221221211221112222211111121111111111111111", "positions_angstrom": [[8.664, 9.329, 6.419], [10.185, 8.838, 6.358], [7.684, 6.596, 6.272], [7.259, 2.282, 8.698], [7.699, 8.63, 11.68], [2.057, 10.131, 6.34], [5.978, 1.662, 7.904], [2.351, 5.757, 11.395], [3.89, 7.679, 12.059], [2.783, 2.348, 9.32], [9.453, 3.037, 5.425], [3.985, 9.291, 7.815], [4.941, 5.082, 6.445], [10.233, 0.124, 9.974], [10.035, 4.465, 7.674], [1.264, 8.725, 8.404], [8.048, 9.364, 7.939], [1.68, 3.224, 8.472], [7.469, 8.053, 8.739], [2.534, 1.794, 10.842], [3.491, 7.365, 9.573], [2.564, 0.488, 11.834], [6.226, 5.941, 5.929], [8.746, 0.332, 5.809], [5.198, 4.409, 9.403], [3.677, 6.483, 10.914], [8.416, 2.32, 7.583], [8.988, 0.762, 10.874], [4.095, 3.25, 9.52], [5.539, 1.998, 6.359], [4.389, 0.881, 6.088], [10.262, 6.034, 12.092], [0.16, 8.135, 10.653], [8.048, 1.705, 9.967], [3.386, 0.126, 7.13], [7.912, 10.129, 11.24], [0.396, 4.703, 10.096], [2.026, 5.938, 6.293], [9.377, 1.361, 12.332], [4.803, 9.072, 11.904], [6.66, 3.707, 9.298], [6.88, 1.986, 5.436], [7.811, 8.13, 5.671], [4.512, 8.522, 9.117], [0.859, 4.606, 8.588], [2.553, 5.706, 14.643], [5.961, 6.92, 15.259], [1.22, 8.806, 6.782], [0.904, 5.015, 11.582], [4.922, 5.455, 10.656], [9.922, 4.499, 6.046], [8.8, 5.603, 5.65], [1.813, 5.718, 7.894], [5.887, 7.891, 8.598], [10.386, 7.62, 12.141], [1.041, 3.862, 12.648], [5.579, 5.335, 15.489], [4.932, 5.23, 8.049], [3.539, 5.602, 5.827], [2.08, 9.808, 10.791], [1.776, 0.728, 13.2], [0.9, 5.006, 5.529], [4.935, 9.464, 10.34], [0.818, 9.38, 9.862], [7.814, 7.799, 10.297], [8.903, 8.143, 12.667], [4.967, 3.49, 6.135], [1.839, 7.519, 6.04], [0.86, 8.037, 13.353], [8.409, 1.913, 6.012], [7.998, 6.759, 7.887], [3.024, 1.074, 8.373], [6.577, 5.803, 21.005], [7.688, 4.053, 20.715], [5.546, 4.144, 18.457], [10.41, 0.551, 20.517], [8.7, 10.003, 15.184], [8.019, 2.304, 22.529], [9.572, 5.514, 17.603], [5.21, 2.301, 22.481], [10.409, 4.046, 20.513], [3.912, 0.55, 22.104], [7.544, 6.87, 14.829], [2.44, 0.55, 20.712], [7.69, 0.555, 20.715], [4.939, 0.452, 18.238], [1.325, 2.3, 20.994], [6.402, 5.95, 18.976], [1.327, 9.3, 20.997], [2.768, 9.301, 22.526], [2.767, 2.303, 22.52], [9.164, 4.051, 22.102], [1.326, 5.799, 20.995], [5.121, 7.428, 18.435], [9.566, 2.586, 17.721], [0.414, 2.216, 14.906], [6.577, 9.305, 21.003], [4.781, 7.648, 14.483], [2.215, 9.346, 17.138], [8.6, 10.744, 17.997], [5.161, 0.553, 20.521], [7.538, 9.42, 16.985], [2.211, 1.13, 15.162], [9.164, 0.553, 22.104], [8.021, 5.802, 22.531], [9.279, 1.246, 14.332], [10.462, 2.301, 22.473], [5.211, 5.802, 22.48], [2.439, 7.55, 20.713], [6.574, 2.304, 21.004], [6.23, 0.495, 16.748], [4.359, 3.18, 17.258], [3.913, 7.55, 22.105], [3.91, 4.05, 22.104], [10.474, 0.82, 18.371], [10.407, 7.549, 20.513], [5.21, 9.3, 22.476], [3.37, 0.651, 16.992], [2.768, 5.8, 22.526], [7.164, 3.933, 17.409], [4.138, 5.809, 17.736], [9.166, 7.551, 22.105], [8.02, 9.307, 22.53], [1.251, 2.287, 18.937], [0.391, 4.09, 18.244], [8.104, 2.506, 15.186], [5.159, 7.551, 20.52], [10.462, 5.799, 22.47], [5.159, 4.051, 20.521], [2.44, 4.052, 20.708], [10.462, 9.296, 22.473], [10.056, 5.401, 14.862], [0.911, 9.328, 18.803], [2.964, 2.965, 14.889], [6.187, 2.131, 18.897], [3.648, 4.573, 16.098], [1.221, 5.833, 18.958], [7.689, 7.554, 20.72], [1.103, 4.203, 14.617], [10.444, 7.251, 18.298], [3.828, 9.017, 18.305], [6.351, 9.288, 18.783], [0.874, 10.851, 16.623], [6.09, 7.806, 16.678], [8.943, 8.05, 17.198], [7.639, 2.021, 17.286], [6.267, 8.624, 12.426], [8.093, 4.807, 15.722], [2.837, 7.677, 14.147], [2.61, 9.431, 15.155], [9.729, 7.72, 15.077], [1.044, 7.703, 16.655], [4.006, 10.359, 12.461], [1.617, 4.252, 16.695]]}, "run_times": ["melt and quench of 2 cells with the learned potential PET-MAD, 64 runs (154 atoms): 2,725 to 5,747 s each on 4 vCPUs (AMD EPYC, Intel Xeon).", "r²SCAN relaxation in VASP, 128 runs (154 atoms): 889 to 4,118 s each on 16 vCPUs (AMD EPYC, Intel Xeon).", "HSE06 single point in VASP, 4 runs (154 atoms): 1,072 to 1,148 s each on 16 vCPUs (AMD EPYC, Intel Xeon)."]}